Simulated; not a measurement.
{"formula": "HgBeS2", "space_group": "I-42d", "property": "surface energy and band edges", "of": {"face": "(1 0 2)", "termination": "S, with Hg2Be2S2 at 0.25 Å beneath it as cut"}, "method": {"name": "r²SCAN on a slab, with HSE06 for the band edges that are marked so", "program": "dft", "known_error": "In our tests on ten faces, ionisation energies were on average 0.4 eV off in HSE06 and 0.8 in r²SCAN, and up to 1.1 and 1.7 too low (MgO), and seven faces' affinities 0.3 and 0.4 eV off on average, and up to 0.9 and 1.2; the surface energy is untested."}, "notes": ["The cut breaks 4.9 Be–S (2.12 Å) and 4.9 Hg–S (2.56 Å) bonds per nm², for the two new faces together.", "The slab is bare and stoichiometric. A learned potential (PET-OMat) chose its cut and starting positions, from which r²SCAN relaxed it, with its middle held. A reconstruction may have been missed.", "The values leave out spin–orbit coupling.", "The remaining notes are on the crystal's structure and ground state.", "The gap in r²SCAN is typically 20 to 30% too narrow, by our tests."], "values": {"surface_energy_J_per_m2": 0.41, "ionisation_energy_eV": 6.26, "electron_affinity_eV": 4.38, "ionisation_energy_hse06_eV": 6.62, "electron_affinity_hse06_eV": 4.13, "gap_at_face_eV": 1.89, "tensile_surface_stress_averaged_over_directions_N_per_m": 0.1, "outer_atoms_move_out_from_slab_middle_A": {"S": 0.1}}, "structure": {"cell": {"a": 5.481, "c": 10.228}, "sites": [["Hg", "4a", 0, 0, 0], ["Be", "4b", 0, 0, 0.5], ["S", "8d", 0.3182, 0.25, 0.125]], "relaxed_in": "r²SCAN", "starting_structure": "a calculated one from the Alexandria database", "slab": {"atoms": 72, "thickness_A": 16.8, "surface_cell": {"a": 5.48, "b": 14.99, "gamma": 90.0}}}, "ground_state": {"method": "r²SCAN", "program": "dft", "energy_above_hull_meV_per_atom": 45, "magnetic_order": "none"}, "run_times": {"this_property": ["The learned potential PET-OMat, first guess at the structure, which DFT may not use (8 atoms): 20 s on 4 vCPUs (Intel Xeon).", "The learned potential PET-OMat, screening and relaxations of candidate slabs, 3 runs (at most 128 atoms): from 51 s (1 face) to 5.2 min (13 faces) on 16 vCPUs (AMD EPYC), summing to 7.4 min.", "r²SCAN relaxation in a fixed cell, 9 runs (cell with vacuum): from 13 s (24 atoms, 9 k-points, 6 steps) to 2.5 min (80 atoms, 6 k-points, 7 steps) on 16 vCPUs, summing to 8.2 min.", "r²SCAN relaxation in a fixed cell (48 atoms, 6 k-points, cell with vacuum, 5 steps): 4 s on one H100 GPU.", "r²SCAN single point, 8 runs: from 5 s (8 atoms, 104 k-points) to 42 s (48 atoms, 3 k-points, cell with vacuum) on 4 vCPUs, summing to 3.0 min.", "r²SCAN single point, 15 runs: from 15 s (48 atoms, 8 k-points, cell with vacuum) to 5.9 min (80 atoms, 54 k-points, cell with vacuum) on 16 vCPUs (Intel Xeon), summing to 19 min.", "r²SCAN single point with band energies, 5 runs (cell with vacuum): from 45 s (40 atoms, 16 k-points, bands at 20 k-points) to 3.5 min (80 atoms, 8 k-points, bands at 17 k-points) on 16 vCPUs (Intel Xeon), summing to 10 min.", "r²SCAN single point with band energies (8 atoms, 75 k-points, bands at 1 k-point): 6 s on 4 vCPUs (Intel Xeon).", "HSE06 single point with band energies (8 atoms, 75 k-points, bands at 1 k-point): 17 s on 16 vCPUs (AMD EPYC).", "HSE06 single point, 4 runs (cell with vacuum): from 22 s (24 atoms, 4 k-points) to 1.9 min (48 atoms, 6 k-points) on 16 vCPUs (Intel Xeon), summing to 4.8 min.", "Together these used 14 vCPU-hours and 4 s of an H100.", "These runs were for 5 cuts of its faces together."]}}